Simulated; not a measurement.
{"material": "amorphous Pb₄₈Te₅₂ oxide", "nominal_atomic_percent": {"O": 60.32, "Pb": 19.05, "Te": 20.63}, "how_its_cells_were_made": "The learned potential PET-MAD-S 1.6 cooled 6 melts of about 100 atoms (starting temperature 3400 to 3900 K) at 75 to 86 K/ps, with its pressure corrected to DFT's, to 45% of their starting temperature, and then to 300 K in a few ps. VASP, in r²SCAN+rVV10 without spin, then relaxed each glass's atoms and volume at 0 K. Springs kept the hot anions from pairing. So fast a quench leaves more disorder than a real glass has, and the composition may really crystallise or unmix.", "cell": "Number 6 of 6. One cell's values scatter about the glass's.", "atoms_in_the_cell": {"O": 61, "Pb": 19, "Te": 21}, "structure": {"method": "A learned potential's quench, last relaxed in r²SCAN+rVV10 by our DFT code.", "cubic_cell_side_angstrom": 12.33, "positions_angstrom": {"O": [[11.07, 7.89, 9.41], [0.98, 11.77, 8.09], [10.77, 0.27, 7.86], [10.42, 4.81, 5.96], [5.22, 11.48, 0.96], [2.84, 2.66, 9.73], [0.14, 6.23, 1.65], [4.76, 11.45, 7.11], [5.06, 2.87, 3.07], [6.97, 10.06, 6.46], [10.93, 7.65, 6.81], [8.19, 3.38, 6.7], [9.33, 4.09, 11.33], [2.51, 10.92, 5.34], [1.02, 8.78, 3.26], [11.62, 3.87, 3.44], [12.31, 9.84, 5.93], [6.97, 8.62, 10.43], [7.86, 2.41, 9.73], [0.5, 1.55, 2.38], [1.4, 5.32, 8.87], [4.39, 9.01, 6.24], [6.4, 7.63, 7.44], [8.69, 6.36, 8.16], [4.42, 8.72, 11.7], [11.78, 9.53, 1.05], [5.66, 6.32, 11.53], [10.18, 2.15, 1.63], [5.11, 1.14, 11.25], [7.74, 0.09, 4.38], [1.62, 7.84, 11.78], [8.39, 0.04, 1.69], [1.13, 8.31, 7.86], [0.98, 1.59, 11.95], [0.6, 5.38, 6.34], [4.14, 5.01, 8.55], [8.73, 9.02, 8.3], [8.18, 9.81, 0.83], [10.16, 1.81, 5.67], [6.04, 6.43, 2.17], [7.22, 8.35, 3.73], [3.17, 1.33, 1.57], [10.48, 8.82, 3.5], [2.07, 4.21, 2.07], [5.12, 2.48, 8.39], [2.82, 11.77, 11.81], [3.06, 6.79, 1.84], [9.73, 9.85, 10.76], [9.38, 6.23, 4.04], [0.38, 2.08, 8.76], [7.5, 5.76, 5.84], [6.81, 3.96, 0.23], [8.15, 0.73, 7.31], [4.74, 8.95, 2.74], [8.3, 6.49, 12.29], [3.17, 4.88, 11.15], [7.86, 2.37, 3.08], [2.58, 3.59, 6.63], [7.9, 12.0, 11.25], [10.5, 1.66, 10.51], [4.24, 0.79, 5.02]], "Pb": [[2.04, 8.63, 5.6], [8.81, 11.3, 6.07], [6.45, 0.74, 9.09], [2.98, 7.08, 10.22], [6.27, 2.13, 4.88], [0.48, 12.01, 5.95], [2.94, 2.43, 3.52], [6.14, 1.88, 1.28], [11.47, 6.84, 4.68], [6.82, 4.75, 7.93], [11.88, 7.54, 12.18], [4.53, 4.96, 1.0], [2.78, 9.03, 1.09], [8.82, 7.53, 2.21], [6.7, 10.64, 2.55], [12.23, 3.22, 5.52], [0.94, 3.54, 10.59], [11.24, 5.7, 8.17], [3.09, 1.63, 7.67]], "Te": [[4.35, 3.76, 9.97], [5.58, 9.51, 7.6], [4.7, 11.67, 11.52], [9.13, 8.21, 9.99], [9.18, 11.12, 12.25], [7.59, 5.1, 11.3], [8.81, 4.63, 4.97], [9.12, 1.0, 3.16], [11.79, 9.1, 7.77], [1.68, 0.43, 0.88], [12.09, 0.38, 9.24], [5.54, 7.51, 3.62], [9.51, 2.04, 7.42], [4.37, 11.26, 5.25], [11.89, 9.89, 2.88], [6.17, 8.09, 12.05], [1.63, 5.91, 2.71], [8.22, 7.65, 6.84], [11.84, 3.05, 1.76], [2.35, 5.35, 7.24], [8.93, 2.17, 11.3]]}}, "density": {"method": "The volume that VASP's r²SCAN+rVV10 gave after the learned potential's quench.", "known_error": "It was 4% from the measured density (root mean square) in 45 oxide glasses and dense films.", "g_per_cm3": 6.73}, "thermal_conductivity": {"method": "Calculated by the harmonic theory of Allen and Feldman, in r²SCAN+rVV10 without spin, by our plane-wave PAW DFT code. That relaxed the cell's atoms again at its volume, to 0.003 eV/Å, and found its force constants by perturbation theory, at 500 eV and Γ. They were interpolated to 4×4×4 wavevectors, with the long-ranged forces of the Born charges. A mode's diffusivity sums its couplings to the others by the heat flux, and we gave that sum's delta function a Gaussian's standard deviation of 0.7 meV, which is four spacings of the lower half of the modes. The modes have Bose–Einstein statistics, and the structure is frozen at every temperature. Anharmonicity, the long free paths of sound waves, any electrons' heat and a film's interfaces are left out.", "known_error": "It usually reads low, and it failed its check on films. For about 55 bulk oxide glasses at room temperature, it gave a median 0.8 of the measured value, and 0.65 to 1.1 for eight in ten. About a quarter of those were measured as diffusivities, which we multiplied by our own heat capacities. For 19 oxide and nitride films the median was 0.8 too, but that range was 0.5 to 1.6, and it predicted the changes between one laboratory's films no better than assuming none. In–Zn and In–Ga–Zn oxides read 0.45 to 0.75, and no oxide of Hf or Zr could be checked. Other temperatures are nearly unchecked, and the cold values can be much lower still, as Si₃N₄'s was at 100 K.", "cautions": ["Some of these results are doubtful; see the notes after them."], "at_300_k_w_per_m_k": 0.352, "along_x_y_and_z_at_300_k_w_per_m_k": [0.398, 0.343, 0.315], "by_temperature_w_per_m_k": {"100 K": 0.223, "150 K": 0.275, "200 K": 0.311, "250 K": 0.335, "300 K": 0.352, "400 K": 0.373, "500 K": 0.385, "600 K": 0.392}, "notes_on_the_results": {"cautions": ["In this cell, some interpolated modes away from Γ are imaginary, and are left out."]}}, "dielectric_response": {"method": "Perturbation theory in r²SCAN+rVV10 by our DFT code, on a shifted 2×2×2 mesh, with the ions' part from the harmonic modes at Γ. One soft mode can dominate that part in a cell.", "known_error": "These weren't themselves checked against measurements. In 356 oxide cells both constants were a median 2% above those of a method in VASP, whose static constant erred by about 25% against measured oxides. That one was 1.6 to 1.8 times too high for five of nine films with much La or Zr, and only 0.4 to 0.6 of the four highest measured constants, those of Nb₂O₅, SrTa₂O₆, LaLuO₃ and a bismuth borate.", "electronic_dielectric_constant": 4.52, "static_dielectric_constant": 25.1, "mean_born_charges_e": {"O": -2.23, "Pb": 3.08, "Te": 3.69}}, "run_times": ["r²SCAN+rVV10 relaxation, perturbation theory with a field and Allen–Feldman sums in our DFT code (101 atoms): 949 s on 16 vCPUs (AMD EPYC)."]}